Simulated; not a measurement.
{"material": "amorphous P₀.₇Sc₀.₃O₂.₂ on InGaP₂", "family": "amorphous insulators on silicon, germanium and other cubic channels", "design": {"channel": "InGaP2", "host": "P", "guest": "Sc", "share": 0.3, "nitrogen": 0}, "what": "one periodic stack of amorphous P₀.₇Sc₀.₃O₂.₂ and InGaP₂(001), with two interfaces", "formula": "Ga24In24Sc13O109P71", "method": "A stack is periodic, with two abrupt interfaces on InGaP₂(001), and has no native oxide, interlayer, hydrogen or fixed charge. Both of the channel's faces end in Ga and In. The insulator has just enough extra anions to take the electrons of the faces' cut bonds. The channel is an unstrained, ordered cell of eight atoms, and not a random alloy. The insulator was melted and quenched between the faces by the learned potential PET-MAD, with every mass set to 25 u, under restraints that keep the channel whole, its back bonds free of anions, the anions apart and the film unpolarised. Then r²SCAN relaxed it for up to about eight steps at one k-point, with the channel's inner planes held, and lined up the two sides by the potentials at their atoms. The insulator's edges are medians over 5 cells of the glass alone, which PET-MAD quenched and r²SCAN relaxed. They are from PBE0 with 1/ε∞ of exact exchange, in one snapshot of PET-MAD's zero-point and 300 K vibrations. The channel's edges are HSE06's at r²SCAN's lattice, with the valence edge raised as spin–orbit coupling raises r²SCAN's. The code is our DFT code, but for the channel's lattice and spin–orbit shift and the glass's ε∞, which are VASP's.", "check_against_measurements": {"summary": "This method failed its check, against internal photoemission from one group on 12 channels and photoemission from seven groups on silicon. Between channels, a change in the insulator's conduction edge over the channel's valence edge was 0.68 eV off (root mean square), where 0.5 was allowed and predicting no change gives 0.70. A change of insulator was 0.69 eV off for electrons, against 0.64, and 0.87 for holes, against 0.92. Without silica, both were about twice as far off as predicting no change. Against internal photoemission, the conduction edges of insulators other than silica lay 0.5 eV too low on silicon, on average, and 0.5 eV too high on germanium. Barriers for holes were 0.7 eV too high on average, and Al₂O₃'s and HfO₂'s on silicon 0.9 to 2.3 eV too high. Nine of the alloy channels weren't compared, SiGe among them. The channel's gap, which the barrier for electrons subtracts, is unchecked, as are the density, the permittivity and the bonds.", "properties": {}}, "caveats": ["The potential feels no long-range field, and it sets where the ions near the interface end up, and so the interface's dipole. Melting eight pairs again in r²SCAN moved their mean barriers by up to 0.7 eV, and the standard errors leave that out.", "A stack has a gap if r²SCAN gives it over 0.3 eV at its one k-point. The others are averaged in, and the mean is unsound if they are the majority.", "By our own rule, a cell is partly crystallised if its cations' strongest Bragg peak is over half a perfect crystal's. Glassy ones have 0.15 to 0.4 of it, and some lie between.", "The hybrid's gaps of these glasses can miss those of real films by about 2 eV either way. Silica's is 9.9 eV against a measured 8.9 (Afanas'ev and Stesmans, 2000)."], "this_stack": {"electron_barrier_ev": 3.492, "hole_barrier_ev": 3.841, "r2scan_gap_at_one_k_point_ev": 2.016}, "mean_of_all_stacks": {"electron_barrier_ev": 3.715, "hole_barrier_ev": 3.619, "percent_with_a_gap": 80.0}, "partly_crystallised": false, "strongest_bragg_peak_of_the_cations": 0.218, "mean_atom_of_the_channel_faces": {"bonds_to_insulator_anions": 2.438, "bonds_to_insulator_cations": 0.062, "bonds_along_the_face": 0.0, "share_with_under_four_bonds": 0.062}, "largest_force_left_ev_angstrom": 0.084, "quench_ps": 13.8, "structure_from_learned_potential": {"lattice_angstrom": [[11.355, 0.0, 0.0], [0.0, 11.355, 0.0], [0.0, 0.0, 34.651]], "sites_fractional": [["Ga", 0.9664, 0.0161, 0.4088], ["In", 0.2726, 0.2486, 0.4069], ["Ga", 0.03, 0.4692, 0.4013], ["In", 0.2308, 0.7717, 0.4263], ["Ga", 0.5402, 0.0185, 0.4025], ["In", 0.7622, 0.2949, 0.4081], ["Ga", 0.4833, 0.5073, 0.4018], ["In", 0.8004, 0.7734, 0.4152], ["P", 0.1401, 0.3606, 0.3589], ["P", 0.3992, 0.1223, 0.3657], ["P", 0.1079, 0.8852, 0.3742], ["P", 0.3778, 0.6573, 0.3709], ["P", 0.6046, 0.3799, 0.365], ["P", 0.8749, 0.1447, 0.3658], ["P", 0.638, 0.8673, 0.3704], ["P", 0.9072, 0.6234, 0.3722], ["Ga", 0.0021, 0.2502, 0.3248], ["In", 0.2476, 0.9968, 0.3292], ["Ga", 0.0066, 0.7535, 0.3291], ["In", 0.264, 0.5162, 0.3269], ["Ga", 0.5021, 0.2522, 0.3248], ["In", 0.7531, 0.0029, 0.3267], ["Ga", 0.5054, 0.7556, 0.3282], ["In", 0.7555, 0.5083, 0.3294], ["P", 0.1144, 0.125, 0.2867], ["P", 0.3856, 0.375, 0.2867], ["P", 0.1144, 0.625, 0.2867], ["P", 0.3856, 0.875, 0.2867], ["P", 0.6144, 0.125, 0.2867], ["P", 0.8856, 0.375, 0.2867], ["P", 0.6144, 0.625, 0.2867], ["P", 0.8856, 0.875, 0.2867], ["Ga", 0.0, 0.0, 0.2458], ["In", 0.25, 0.25, 0.2458], ["Ga", 0.0, 0.5, 0.2458], ["In", 0.25, 0.75, 0.2458], ["Ga", 0.5, 0.0, 0.2458], ["In", 0.75, 0.25, 0.2458], ["Ga", 0.5, 0.5, 0.2458], ["In", 0.75, 0.75, 0.2458], ["P", 0.1144, 0.375, 0.2048], ["P", 0.3856, 0.125, 0.2048], ["P", 0.1144, 0.875, 0.2048], ["P", 0.3856, 0.625, 0.2048], ["P", 0.6144, 0.375, 0.2048], ["P", 0.8856, 0.125, 0.2048], ["P", 0.6144, 0.875, 0.2048], ["P", 0.8856, 0.625, 0.2048], ["Ga", 0.0, 0.25, 0.1638], ["In", 0.25, 0.0, 0.1638], ["Ga", 0.0, 0.75, 0.1638], ["In", 0.25, 0.5, 0.1638], ["Ga", 0.5, 0.25, 0.1638], ["In", 0.75, 0.0, 0.1638], ["Ga", 0.5, 0.75, 0.1638], ["In", 0.75, 0.5, 0.1638], ["P", 0.1144, 0.125, 0.1229], ["P", 0.3856, 0.375, 0.1229], ["P", 0.1144, 0.625, 0.1229], ["P", 0.3856, 0.875, 0.1229], ["P", 0.6144, 0.125, 0.1229], ["P", 0.8856, 0.375, 0.1229], ["P", 0.6144, 0.625, 0.1229], ["P", 0.8856, 0.875, 0.1229], ["Ga", 0.0062, 0.9971, 0.0818], ["In", 0.2567, 0.2415, 0.0794], ["Ga", 0.0007, 0.4938, 0.0834], ["In", 0.2578, 0.745, 0.0819], ["Ga", 0.5002, 0.0018, 0.08], ["In", 0.7511, 0.2495, 0.0811], ["Ga", 0.5046, 0.495, 0.0824], ["In", 0.7549, 0.7455, 0.0819], ["P", 0.1142, 0.3756, 0.0417], ["P", 0.382, 0.1104, 0.0341], ["P", 0.1366, 0.8813, 0.0402], ["P", 0.3936, 0.6198, 0.0406], ["P", 0.6285, 0.3893, 0.0408], ["P", 0.8818, 0.1101, 0.0417], ["P", 0.6204, 0.8718, 0.0411], ["P", 0.8844, 0.6094, 0.0414], ["Ga", 0.9987, 0.2407, 0.0065], ["In", 0.2759, 0.9336, 0.9808], ["Ga", 0.0237, 0.7335, 0.0131], ["In", 0.2543, 0.501, 0.0003], ["Ga", 0.5113, 0.2495, 0.0083], ["In", 0.7633, 0.9694, 0.9956], ["Ga", 0.507, 0.7523, 0.9982], ["In", 0.731, 0.5521, 0.9871], ["Sc", 0.9505, 0.6489, 0.8862], ["P", 0.0015, 0.4031, 0.8374], ["O", 0.7181, 0.041, 0.4882], ["O", 0.9889, 0.2713, 0.8369], ["O", 0.9096, 0.8246, 0.9872], ["O", 0.9578, 0.4712, 0.8716], ["O", 0.2225, 0.7752, 0.6394], ["P", 0.8731, 0.1708, 0.933], ["O", 0.0988, 0.8782, 0.6873], ["O", 0.9434, 0.8183, 0.5148], ["O", 0.9551, 0.332, 0.4244], ["O", 0.1148, 0.6575, 0.745], ["Sc", 0.8265, 0.3563, 0.5185], ["O", 0.4831, 0.4344, 0.9681], ["O", 0.0398, 0.362, 0.5824], ["P", 0.8483, 0.9507, 0.7768], ["P", 0.1886, 0.6774, 0.94], ["O", 0.1988, 0.8792, 0.7834], ["O", 0.1419, 0.4325, 0.8329], ["Sc", 0.2656, 0.1651, 0.6642], ["P", 0.8505, 0.1183, 0.5756], ["P", 0.6976, 0.5397, 0.4558], ["O", 0.3558, 0.2375, 0.9367], ["O", 0.7612, 0.159, 0.6047], ["O", 0.3116, 0.6246, 0.4568], ["P", 0.0209, 0.2679, 0.6139], ["P", 0.0168, 0.257, 0.4576], ["O", 0.8666, 0.5168, 0.5581], ["O", 0.5634, 0.3763, 0.6102], ["O", 0.432, 0.8606, 0.9707], ["O", 0.061, 0.9082, 0.5856], ["P", 0.855, 0.8217, 0.8458], ["P", 0.137, 0.6671, 0.6343], ["P", 0.3616, 0.0148, 0.466], ["O", 0.9522, 0.4588, 0.8004], ["O", 0.1629, 0.8331, 0.526], ["O", 0.4721, 0.9622, 0.4472], ["O", 0.9789, 0.1477, 0.5931], ["Sc", 0.7347, 0.3214, 0.6296], ["O", 0.14, 0.2343, 0.6309], ["P", 0.3622, 0.0605, 0.5507], ["O", 0.3813, 0.9912, 0.5104], ["O", 0.9217, 0.3031, 0.6408], ["O", 0.3643, 0.6036, 0.7221], ["O", 0.1976, 0.8082, 0.9417], ["P", 0.1216, 0.1204, 0.9386], ["O", 0.4953, 0.4044, 0.54], ["Sc", 0.4072, 0.295, 0.5051], ["O", 0.583, 0.5685, 0.7282], ["O", 0.555, 0.1967, 0.4934], ["O", 0.1265, 0.0797, 0.7635], ["O", 0.9764, 0.7643, 0.8402], ["O", 0.1463, 0.2327, 0.9122], ["O", 0.5153, 0.3616, 0.7399], ["Sc", 0.8983, 0.3984, 0.7522], ["P", 0.124, 0.9475, 0.5502], ["O", 0.576, 0.2372, 0.9588], ["O", 0.8409, 0.6465, 0.9451], ["O", 0.8505, 0.1777, 0.5359], ["Sc", 0.0461, 0.538, 0.5736], ["O", 0.5084, 0.6765, 0.6684], ["O", 0.7522, 0.2555, 0.4687], ["O", 0.8481, 0.0691, 0.7967], ["O", 0.3451, 0.4253, 0.4235], ["P", 0.8557, 0.7837, 0.9469], ["O", 0.1177, 0.1536, 0.9812], ["O", 0.0616, 0.0278, 0.5222], ["O", 0.862, 0.9048, 0.6458], ["O", 0.8407, 0.2015, 0.8923], ["O", 0.1385, 0.5025, 0.4406], ["O", 0.9332, 0.7251, 0.7069], ["O", 0.5431, 0.4032, 0.903], ["O", 0.7034, 0.3393, 0.5603], ["O", 0.7818, 0.7282, 0.8652], ["O", 0.069, 0.6343, 0.5261], ["Sc", 0.4775, 0.5664, 0.9239], ["P", 0.1027, 0.9674, 0.7897], ["P", 0.5934, 0.4651, 0.7575], ["O", 0.7943, 0.9431, 0.7377], ["Sc", 0.9279, 0.1025, 0.8498], ["O", 0.4641, 0.4603, 0.6783], ["O", 0.147, 0.2494, 0.4497], ["O", 0.12, 0.6293, 0.9062], ["O", 0.0197, 0.6911, 0.6132], ["P", 0.579, 0.3655, 0.9438], ["O", 0.5418, 0.5041, 0.7972], ["O", 0.9889, 0.0793, 0.7049], ["O", 0.8551, 0.9459, 0.8623], ["O", 0.7178, 0.4265, 0.7615], ["O", 0.3044, 0.8288, 0.7065], ["O", 0.9199, 0.2701, 0.9588], ["O", 0.7849, 0.6995, 0.589], ["P", 0.2247, 0.8744, 0.6749], ["Sc", 0.924, 0.9082, 0.6958], ["O", 0.5637, 0.5198, 0.4479], ["O", 0.2694, 0.9897, 0.6577], ["O", 0.7048, 0.4128, 0.9504], ["O", 0.3501, 0.1482, 0.4595], ["O", 0.2063, 0.401, 0.9528], ["O", 0.2634, 0.2402, 0.829], ["O", 0.0843, 0.7479, 0.4636], ["P", 0.2581, 0.3129, 0.9252], ["O", 0.7772, 0.4968, 0.6231], ["P", 0.0654, 0.155, 0.7298], ["O", 0.7695, 0.4822, 0.423], ["O", 0.785, 0.0924, 0.9521], ["O", 0.3281, 0.187, 0.5403], ["P", 0.2665, 0.4983, 0.4552], ["O", 0.2111, 0.0277, 0.9319], ["O", 0.7412, 0.8521, 0.9467], ["O", 0.8448, 0.9871, 0.5646], ["O", 0.2863, 0.4254, 0.4912], ["O", 0.8006, 0.8466, 0.8021], ["O", 0.2561, 0.9447, 0.4517], ["O", 0.6349, 0.1329, 0.4274], ["O", 0.1096, 0.6179, 0.6755], ["O", 0.4571, 0.0414, 0.578], ["O", 0.9954, 0.256, 0.7473], ["O", 0.2429, 0.0002, 0.5652], ["P", 0.5923, 0.4129, 0.5695], ["O", 0.3514, 0.443, 0.8208], ["Sc", 0.2702, 0.7305, 0.7543], ["P", 0.6621, 0.1512, 0.4722], ["O", 0.0755, 0.0119, 0.8292], ["Sc", 0.8966, 0.8386, 0.5987], ["O", 0.9857, 0.9139, 0.7698], ["O", 0.3728, 0.6533, 0.7982], ["O", 0.8825, 0.9181, 0.4406], ["O", 0.6362, 0.3134, 0.681], ["Sc", 0.8912, 0.9959, 0.5001], ["P", 0.4293, 0.5584, 0.8217], ["O", 0.2814, 0.3874, 0.8861], ["P", 0.0249, 0.6333, 0.7134], ["O", 0.467, 0.5909, 0.8613], ["O", 0.1923, 0.5717, 0.61], ["O", 0.6417, 0.5463, 0.5682], ["O", 0.7219, 0.6728, 0.457], ["O", 0.5819, 0.6476, 0.9642], ["O", 0.9941, 0.0862, 0.924], ["O", 0.9882, 0.3193, 0.4948], ["O", 0.3118, 0.6145, 0.9424], ["O", 0.1253, 0.6365, 0.9799], ["O", 0.97, 0.5112, 0.717], ["O", 0.9669, 0.1275, 0.4546], ["P", 0.4717, 0.5917, 0.6972], ["P", 0.2575, 0.3611, 0.8419], ["O", 0.9498, 0.8059, 0.9171], ["P", 0.5108, 0.3381, 0.6929], ["O", 0.4212, 0.2463, 0.6832], ["P", 0.7708, 0.5687, 0.5861], ["P", 0.059, 0.754, 0.5064], ["O", 0.1758, 0.2015, 0.7096], ["O", 0.7302, 0.4829, 0.4939]]}, "structure_after_r2scan": {"lattice_angstrom": [[11.355, 0.0, 0.0], [0.0, 11.355, 0.0], [0.0, 0.0, 34.651]], "sites_fractional": [["Ga", 0.9604, 0.0167, 0.4097], ["In", 0.2616, 0.2489, 0.408], ["Ga", 0.0223, 0.4706, 0.402], ["In", 0.2221, 0.7705, 0.4278], ["Ga", 0.5317, 0.0182, 0.404], ["In", 0.7549, 0.2958, 0.4092], ["Ga", 0.4763, 0.5073, 0.4034], ["In", 0.7936, 0.7733, 0.416], ["P", 0.134, 0.3618, 0.3597], ["P", 0.393, 0.1238, 0.3669], ["P", 0.103, 0.884, 0.3753], ["P", 0.3739, 0.6582, 0.372], ["P", 0.5985, 0.3803, 0.3659], ["P", 0.8708, 0.1464, 0.3665], ["P", 0.6321, 0.8682, 0.3715], ["P", 0.9022, 0.6241, 0.3726], ["Ga", 1.0, 0.2487, 0.3248], ["In", 0.2452, 0.995, 0.3297], ["Ga", 0.0042, 0.7522, 0.3291], ["In", 0.2624, 0.5148, 0.3274], ["Ga", 0.4995, 0.2504, 0.3252], ["In", 0.7509, 0.0013, 0.3273], ["Ga", 0.5031, 0.7539, 0.3284], ["In", 0.7525, 0.5059, 0.3296], ["P", 0.1144, 0.125, 0.2867], ["P", 0.3856, 0.375, 0.2867], ["P", 0.1144, 0.625, 0.2867], ["P", 0.3856, 0.875, 0.2867], ["P", 0.6144, 0.125, 0.2867], ["P", 0.8856, 0.375, 0.2867], ["P", 0.6144, 0.625, 0.2867], ["P", 0.8856, 0.875, 0.2867], ["Ga", 0.0, 0.0, 0.2458], ["In", 0.25, 0.25, 0.2458], ["Ga", 0.0, 0.5, 0.2458], ["In", 0.25, 0.75, 0.2458], ["Ga", 0.5, 0.0, 0.2458], ["In", 0.75, 0.25, 0.2458], ["Ga", 0.5, 0.5, 0.2458], ["In", 0.75, 0.75, 0.2458], ["P", 0.1144, 0.375, 0.2048], ["P", 0.3856, 0.125, 0.2048], ["P", 0.1144, 0.875, 0.2048], ["P", 0.3856, 0.625, 0.2048], ["P", 0.6144, 0.375, 0.2048], ["P", 0.8856, 0.125, 0.2048], ["P", 0.6144, 0.875, 0.2048], ["P", 0.8856, 0.625, 0.2048], ["Ga", 0.0, 0.25, 0.1638], ["In", 0.25, 0.0, 0.1638], ["Ga", 0.0, 0.75, 0.1638], ["In", 0.25, 0.5, 0.1638], ["Ga", 0.5, 0.25, 0.1638], ["In", 0.75, 0.0, 0.1638], ["Ga", 0.5, 0.75, 0.1638], ["In", 0.75, 0.5, 0.1638], ["P", 0.1144, 0.125, 0.1229], ["P", 0.3856, 0.375, 0.1229], ["P", 0.1144, 0.625, 0.1229], ["P", 0.3856, 0.875, 0.1229], ["P", 0.6144, 0.125, 0.1229], ["P", 0.8856, 0.375, 0.1229], ["P", 0.6144, 0.625, 0.1229], ["P", 0.8856, 0.875, 0.1229], ["Ga", 0.0061, 0.9966, 0.0825], ["In", 0.2556, 0.2416, 0.0799], ["Ga", 0.0006, 0.4946, 0.0836], ["In", 0.2565, 0.7456, 0.0819], ["Ga", 0.4986, 0.001, 0.0806], ["In", 0.7506, 0.25, 0.0816], ["Ga", 0.5023, 0.4971, 0.0827], ["In", 0.7546, 0.7455, 0.0821], ["P", 0.1151, 0.3772, 0.0422], ["P", 0.3774, 0.1064, 0.0347], ["P", 0.1321, 0.8805, 0.0408], ["P", 0.3904, 0.6192, 0.0407], ["P", 0.6251, 0.3884, 0.0412], ["P", 0.8811, 0.1094, 0.0431], ["P", 0.6167, 0.8707, 0.0421], ["P", 0.8789, 0.6047, 0.0418], ["Ga", 0.9959, 0.2439, 0.0087], ["In", 0.2684, 0.9338, 0.9816], ["Ga", 0.0183, 0.7309, 0.0147], ["In", 0.2562, 0.4969, 0.9988], ["Ga", 0.5064, 0.2463, 0.0106], ["In", 0.7596, 0.9708, 0.9981], ["Ga", 0.5014, 0.7526, 0.9991], ["In", 0.7195, 0.5481, 0.9878], ["Sc", 0.9363, 0.6489, 0.8887], ["P", 0.977, 0.4049, 0.8376], ["O", 0.7056, 0.0437, 0.4888], ["O", 0.9606, 0.2736, 0.836], ["O", 0.903, 0.8228, 0.9894], ["O", 0.9372, 0.4713, 0.8727], ["O", 0.1944, 0.7787, 0.64], ["P", 0.8625, 0.1723, 0.9371], ["O", 0.0707, 0.8921, 0.686], ["O", 0.9264, 0.8165, 0.5152], ["O", 0.9474, 0.3329, 0.4252], ["O", 0.0897, 0.6616, 0.7461], ["Sc", 0.8121, 0.3565, 0.5194], ["O", 0.4658, 0.4368, 0.9697], ["O", 0.0156, 0.3594, 0.581], ["P", 0.8221, 0.9464, 0.7785], ["P", 0.1769, 0.6758, 0.9418], ["O", 0.1731, 0.8817, 0.7842], ["O", 0.1173, 0.4319, 0.8331], ["Sc", 0.2438, 0.1675, 0.6629], ["P", 0.8303, 0.1171, 0.5758], ["P", 0.6892, 0.5419, 0.4572], ["O", 0.3368, 0.2392, 0.937], ["O", 0.7403, 0.1558, 0.6051], ["O", 0.3027, 0.6254, 0.4584], ["P", 0.9984, 0.2675, 0.6131], ["P", 0.0062, 0.2583, 0.4588], ["O", 0.8472, 0.5241, 0.5624], ["O", 0.5404, 0.3732, 0.6099], ["O", 0.4244, 0.8606, 0.9723], ["O", 0.0412, 0.9073, 0.5864], ["P", 0.8345, 0.8216, 0.8487], ["P", 0.111, 0.6692, 0.6351], ["P", 0.3533, 0.0134, 0.4681], ["O", 0.9266, 0.464, 0.8013], ["O", 0.1446, 0.8307, 0.5273], ["O", 0.4656, 0.9638, 0.4497], ["O", 0.9581, 0.1447, 0.5942], ["Sc", 0.711, 0.3192, 0.6294], ["O", 0.1185, 0.2378, 0.6304], ["P", 0.3441, 0.0615, 0.5525], ["O", 0.3721, 0.9919, 0.513], ["O", 0.9004, 0.3047, 0.6402], ["O", 0.3417, 0.6077, 0.7233], ["O", 0.188, 0.8062, 0.9437], ["P", 0.1089, 0.1185, 0.9415], ["O", 0.4807, 0.4018, 0.5393], ["Sc", 0.3899, 0.2921, 0.5046], ["O", 0.5596, 0.5745, 0.73], ["O", 0.542, 0.1974, 0.4946], ["O", 0.0977, 0.0806, 0.7637], ["O", 0.9556, 0.7643, 0.8425], ["O", 0.1266, 0.2283, 0.9135], ["O", 0.4905, 0.3675, 0.74], ["Sc", 0.874, 0.4017, 0.753], ["P", 0.1054, 0.9455, 0.551], ["O", 0.5555, 0.2375, 0.9596], ["O", 0.8314, 0.6468, 0.9474], ["O", 0.8332, 0.1805, 0.5371], ["Sc", 0.0255, 0.537, 0.5737], ["O", 0.4868, 0.6885, 0.6711], ["O", 0.7385, 0.2595, 0.4705], ["O", 0.8207, 0.0657, 0.7978], ["O", 0.3378, 0.4247, 0.4259], ["P", 0.8468, 0.784, 0.9494], ["O", 0.1148, 0.1559, 0.9837], ["O", 0.044, 0.0268, 0.5231], ["O", 0.8387, 0.9087, 0.6453], ["O", 0.8341, 0.2005, 0.8959], ["O", 0.1299, 0.5037, 0.4415], ["O", 0.9099, 0.7301, 0.7076], ["O", 0.5228, 0.4035, 0.9043], ["O", 0.6887, 0.3421, 0.5624], ["O", 0.7625, 0.7296, 0.8692], ["O", 0.0503, 0.6327, 0.5265], ["Sc", 0.4655, 0.5697, 0.924], ["P", 0.0761, 0.9689, 0.79], ["P", 0.5694, 0.469, 0.7583], ["O", 0.7655, 0.9347, 0.74], ["Sc", 0.9024, 0.1039, 0.85], ["O", 0.4454, 0.4694, 0.6786], ["O", 0.1371, 0.2492, 0.452], ["O", 0.1054, 0.6282, 0.9085], ["O", 0.9937, 0.6911, 0.6141], ["P", 0.5595, 0.3656, 0.9448], ["O", 0.5171, 0.5054, 0.7981], ["O", 0.9483, 0.0835, 0.7087], ["O", 0.836, 0.9463, 0.865], ["O", 0.6935, 0.4294, 0.7626], ["O", 0.2716, 0.8312, 0.7071], ["O", 0.911, 0.2731, 0.962], ["O", 0.7562, 0.7021, 0.5933], ["P", 0.1968, 0.8796, 0.6747], ["Sc", 0.8943, 0.9109, 0.696], ["O", 0.5558, 0.5189, 0.4497], ["O", 0.2487, 0.9918, 0.6575], ["O", 0.6864, 0.4101, 0.9509], ["O", 0.3385, 0.1465, 0.4615], ["O", 0.1865, 0.4011, 0.9525], ["O", 0.2384, 0.2396, 0.828], ["O", 0.071, 0.7472, 0.4642], ["P", 0.2378, 0.3119, 0.9251], ["O", 0.7495, 0.4973, 0.626], ["P", 0.0366, 0.156, 0.7301], ["O", 0.7623, 0.4832, 0.4252], ["O", 0.768, 0.1021, 0.9565], ["O", 0.3101, 0.187, 0.5411], ["P", 0.2574, 0.4993, 0.4564], ["O", 0.1965, 0.0252, 0.9334], ["O", 0.7333, 0.8538, 0.9497], ["O", 0.8258, 0.9869, 0.5642], ["O", 0.2728, 0.4276, 0.4929], ["O", 0.7778, 0.8443, 0.8055], ["O", 0.2491, 0.941, 0.4544], ["O", 0.624, 0.1366, 0.4284], ["O", 0.0855, 0.6226, 0.6767], ["O", 0.4327, 0.0461, 0.5823], ["O", 0.9779, 0.2637, 0.7479], ["O", 0.2242, 0.9989, 0.5656], ["P", 0.5739, 0.4123, 0.5698], ["O", 0.327, 0.4435, 0.8211], ["Sc", 0.2457, 0.7336, 0.7552], ["P", 0.6492, 0.154, 0.473], ["O", 0.0491, 0.0144, 0.8295], ["Sc", 0.8733, 0.8392, 0.5986], ["O", 0.9596, 0.9121, 0.771], ["O", 0.3461, 0.6543, 0.7996], ["O", 0.8745, 0.9196, 0.4415], ["O", 0.6114, 0.3162, 0.6814], ["Sc", 0.8775, 0.9954, 0.4991], ["P", 0.4043, 0.559, 0.8224], ["O", 0.2578, 0.3835, 0.8855], ["P", 0.0006, 0.6374, 0.7142], ["O", 0.4441, 0.59, 0.8619], ["O", 0.1675, 0.573, 0.6115], ["O", 0.6206, 0.5463, 0.5697], ["O", 0.7114, 0.6754, 0.4577], ["O", 0.5728, 0.6472, 0.9645], ["O", 0.9785, 0.0815, 0.9316], ["O", 0.9742, 0.3208, 0.4958], ["O", 0.3005, 0.6122, 0.9433], ["O", 0.1184, 0.6338, 0.9819], ["O", 0.9445, 0.5161, 0.7184], ["O", 0.9545, 0.1299, 0.4559], ["P", 0.45, 0.5996, 0.6984], ["P", 0.2331, 0.3601, 0.8414], ["O", 0.9386, 0.8068, 0.919], ["P", 0.487, 0.3451, 0.6929], ["O", 0.3934, 0.2565, 0.6839], ["P", 0.7469, 0.5713, 0.5894], ["P", 0.0422, 0.7526, 0.5067], ["O", 0.146, 0.1919, 0.7074], ["O", 0.7222, 0.4891, 0.496]]}, "definitions": "The barrier for holes is the channel's valence edge less the insulator's, and that for electrons is the insulator's conduction edge less the channel's. By our own rule, the glass's valence edge passes over one filled level for every 20 anions, which in oxides usually puts it 0.2 to 0.7 eV under the highest, and with nitrogen can put it further. Its conduction edge passes over up to as many empty levels that are spread over fewer than ten atoms.", "run_times": ["r²SCAN and HSE06 on the channel's crystal in our DFT code (8 atoms): 85 s on 16 vCPUs (Intel Xeon).", "melt, quench and vibrations of the glass with PET-MAD, 6 runs (109 atoms): 4,209 to 4,578 s each on 4 vCPUs (AMD EPYC).", "r²SCAN relaxation of the glass in our DFT code, 5 runs (109 atoms): 296 to 672 s each on 16 vCPUs (AMD EPYC, Intel Xeon).", "levels of the glass in our DFT code, once with HSE06 and twice with dielectric-dependent PBE0, 5 runs (109 atoms): 243 to 1,082 s each on 16 vCPUs (AMD EPYC, Intel Xeon).", "r²SCAN relaxation of the glass in our DFT code, with no result: 1,463 s on 16 vCPUs (AMD EPYC).", "melt and quench of the insulator on the channel with PET-MAD, 10 runs (241 atoms): 596 to 1,929 s each on 16 vCPUs (AMD EPYC, Intel Xeon).", "r²SCAN relaxation of the stack in our DFT code, 10 runs (241 atoms): 259 to 585 s each on 16 vCPUs (AMD EPYC, Intel Xeon)."]}